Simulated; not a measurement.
{"material": "amorphous Ta₅₅Ba₁₉Ge₁₅Si₁₁ oxide", "nominal_atomic_percent": {"Ba": 6.16, "Ge": 4.86, "O": 67.59, "Si": 3.57, "Ta": 17.83}, "how_its_cells_were_made": "The learned potential PET-MAD-S 1.6 cooled 6 melts of about 101 atoms (starting temperature 4000 to 4400 K) at 88 to 97 K/ps, with its pressure corrected to DFT's, to 45% of their starting temperature, and then to 300 K in a few ps. VASP, in r²SCAN+rVV10 without spin, then relaxed each glass's atoms and volume at 0 K. Springs kept the hot anions from pairing. So fast a quench leaves more disorder than a real glass has, and the composition may really crystallise or unmix.", "cell": "Number 4 of 6. One cell's values scatter about the glass's.", "atoms_in_the_cell": {"Ba": 7, "Ge": 5, "O": 68, "Si": 3, "Ta": 18}, "structure": {"method": "A learned potential's quench, last relaxed in r²SCAN+rVV10 by our DFT code.", "cubic_cell_side_angstrom": 11.545, "positions_angstrom": {"Ba": [[3.79, 6.83, 5.64], [10.01, 2.14, 4.74], [1.4, 7.23, 8.55], [3.38, 11.09, 3.41], [7.84, 3.24, 0.32], [11.47, 2.56, 9.47], [2.0, 3.58, 3.25]], "Ge": [[10.39, 8.24, 10.83], [6.51, 11.42, 1.46], [4.76, 6.84, 1.79], [6.24, 1.95, 3.43], [6.7, 5.22, 9.22]], "O": [[2.42, 0.93, 10.69], [7.22, 2.88, 6.06], [1.66, 5.54, 1.2], [9.27, 1.35, 10.53], [4.8, 3.02, 7.39], [5.17, 11.34, 0.32], [6.91, 5.6, 10.89], [9.58, 2.42, 7.61], [7.09, 0.72, 7.98], [11.45, 3.78, 0.14], [9.15, 11.44, 5.66], [6.65, 10.36, 6.1], [6.12, 10.82, 3.06], [4.97, 1.69, 4.6], [2.11, 1.49, 4.96], [2.47, 8.9, 4.43], [5.01, 10.27, 8.47], [0.9, 6.71, 5.12], [10.28, 7.51, 4.11], [7.46, 8.54, 8.05], [0.18, 0.37, 0.53], [2.23, 10.04, 0.72], [2.29, 2.37, 8.05], [7.64, 7.33, 4.32], [3.33, 8.49, 7.52], [3.35, 1.88, 1.66], [2.59, 7.05, 10.95], [6.15, 1.68, 1.7], [3.07, 11.11, 6.9], [7.45, 10.58, 9.96], [3.63, 4.2, 5.04], [7.72, 1.17, 3.91], [9.49, 8.74, 6.46], [9.91, 9.91, 11.31], [10.35, 7.73, 9.07], [0.4, 9.39, 7.58], [10.57, 0.08, 3.12], [4.61, 2.68, 10.45], [5.19, 6.37, 3.41], [2.68, 5.07, 7.7], [2.59, 4.46, 10.38], [8.83, 7.78, 1.96], [0.66, 8.34, 2.35], [11.35, 11.4, 9.56], [0.62, 8.98, 10.72], [0.17, 0.57, 6.83], [9.73, 2.29, 1.87], [9.25, 10.69, 8.15], [6.04, 5.24, 5.66], [11.38, 7.05, 0.2], [7.31, 5.44, 2.11], [11.46, 9.93, 4.97], [10.1, 6.18, 6.7], [8.2, 11.43, 1.08], [0.05, 4.07, 5.4], [7.83, 5.97, 8.16], [8.63, 9.63, 3.71], [11.17, 5.05, 2.97], [8.68, 7.72, 10.88], [3.35, 7.9, 1.83], [7.3, 3.54, 9.2], [9.31, 5.41, 0.6], [5.01, 5.24, 8.88], [4.23, 5.44, 0.81], [8.87, 4.95, 4.5], [6.09, 7.66, 1.02], [6.28, 3.67, 3.7], [2.49, 10.27, 9.33]], "Si": [[8.87, 8.06, 3.53], [2.8, 5.54, 0.02], [3.45, 9.96, 8.06]], "Ta": [[1.95, 1.06, 6.71], [4.01, 1.36, 0.03], [11.12, 5.26, 1.09], [9.29, 11.14, 10.0], [1.74, 8.22, 0.78], [5.19, 3.48, 5.6], [10.68, 10.29, 6.73], [7.78, 2.41, 7.73], [10.71, 5.58, 4.95], [3.59, 3.91, 8.71], [6.85, 10.32, 8.15], [7.07, 5.53, 3.99], [7.71, 10.91, 4.68], [1.23, 10.92, 10.7], [0.72, 8.41, 4.25], [10.07, 0.55, 1.5], [7.78, 6.76, 0.68], [9.05, 7.42, 7.74]]}}, "density": {"method": "The volume that VASP's r²SCAN+rVV10 gave after the learned potential's quench.", "known_error": "It was 4% from the measured density (root mean square) in 45 oxide glasses and dense films.", "g_per_cm3": 6.21}, "thermal_conductivity": {"method": "Calculated by the harmonic theory of Allen and Feldman, in r²SCAN+rVV10 without spin, by our plane-wave PAW DFT code. That relaxed the cell's atoms again at its volume, to 0.003 eV/Å, and found its force constants by perturbation theory, at 500 eV and Γ. They were interpolated to 4×4×4 wavevectors, with the long-ranged forces of the Born charges. A mode's diffusivity sums its couplings to the others by the heat flux, and we gave that sum's delta function a Gaussian's standard deviation of 1 meV, which is four spacings of the lower half of the modes. The modes have Bose–Einstein statistics, and the structure is frozen at every temperature. Anharmonicity, the long free paths of sound waves, any electrons' heat and a film's interfaces are left out.", "known_error": "It usually reads low, and it failed its check on films. For about 55 bulk oxide glasses at room temperature, it gave a median 0.8 of the measured value, and 0.65 to 1.1 for eight in ten. About a quarter of those were measured as diffusivities, which we multiplied by our own heat capacities. For 19 oxide and nitride films the median was 0.8 too, but that range was 0.5 to 1.6, and it predicted the changes between one laboratory's films no better than assuming none. In–Zn and In–Ga–Zn oxides read 0.45 to 0.75, and no oxide of Hf or Zr could be checked. Other temperatures are nearly unchecked, and the cold values can be much lower still, as Si₃N₄'s was at 100 K.", "at_300_k_w_per_m_k": 0.522, "along_x_y_and_z_at_300_k_w_per_m_k": [0.551, 0.489, 0.525], "by_temperature_w_per_m_k": {"100 K": 0.314, "150 K": 0.395, "200 K": 0.451, "250 K": 0.491, "300 K": 0.522, "400 K": 0.563, "500 K": 0.588, "600 K": 0.603}}, "dielectric_response": {"method": "Perturbation theory in r²SCAN+rVV10 by our DFT code, on a shifted 2×2×2 mesh, with the ions' part from the harmonic modes at Γ. One soft mode can dominate that part in a cell.", "known_error": "These weren't themselves checked against measurements. In 356 oxide cells both constants were a median 2% above those of a method in VASP, whose static constant erred by about 25% against measured oxides. That one was 1.6 to 1.8 times too high for five of nine films with much La or Zr, and only 0.4 to 0.6 of the four highest measured constants, those of Nb₂O₅, SrTa₂O₆, LaLuO₃ and a bismuth borate.", "electronic_dielectric_constant": 3.5, "static_dielectric_constant": 13.5, "mean_born_charges_e": {"Ba": 2.83, "Ge": 3.71, "O": -2.16, "Si": 3.8, "Ta": 5.38}}, "run_times": ["r²SCAN+rVV10 relaxation, perturbation theory with a field and Allen–Feldman sums in our DFT code (101 atoms): 712 s on 16 vCPUs (AMD EPYC)."]}